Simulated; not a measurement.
{"formula": "CeMn(AsO4)2", "space_group": "I-4m2", "property": "band gap and magnetic moments under pressure", "method": {"name": "r²SCAN+U (U = 1 eV on Ce and 1.7 eV on Mn), from cells of slightly less and more volume with the shape and atoms relaxed, at 0 K", "program": "dft", "known_error": "In our tests of r²SCAN on nine mostly stiff crystals without moments, the gap's dE/d ln V was on average 1.0 eV from the measured one and its dE/dP 7 meV per GPa, though a soft crystal's error per GPa can be many times that, and those tests say nothing of a magnet's slopes."}, "notes": ["The remaining notes are on the crystal's structure and ground state.", "In our tests on oxides of divalent Mn or Ni, the gap in r²SCAN with a U was mostly too narrow, by up to 1.8 eV.", "r²SCAN+U can choose the wrong magnetic order, or give one to a crystal that really has none."], "values": {"gap_slope_with_pressure_meV_per_GPa": -22.3, "gap_slope_with_log_volume_eV": 2.79, "least_direct_gap_slope_with_log_volume_eV": 2.87, "log_moment_slope_with_log_volume": 0.04, "hydrostatic_bulk_modulus_GPa": 125}, "structure": {"cell": {"a": 7.011, "c": 6.321}, "sites": [["Ce", "2a", 0, 0, 0], ["Mn", "2c", 0, 0.5, 0.25], ["As", "2b", 0, 0, 0.5], ["As", "2d", 0, 0.5, 0.75], ["O", "8i", 0.1842, 0, 0.6742], ["O", "8i", 0.3168, 0, 0.0781]], "relaxed_in": "r²SCAN+U (U = 1 eV on Ce and 1.7 eV on Mn)", "starting_structure": "a calculated one from the Alexandria database"}, "ground_state": {"method": "r²SCAN+U", "program": "dft", "energy_above_hull_meV_per_atom": 22, "band_gap_eV": 1.59, "magnetic_order": "antiferromagnetic"}, "notes_on_the_results": {"notes": ["With 2% less and more volume (steps of 0.02 in ln V), and the shape and atoms relaxed, in the same magnetic order, the pressure changes by +2.65 and −2.34 GPa, which is a bulk modulus of 125 GPa. Each 1% of volume changes a by 0.43% and c by 0.14%.", "The r²SCAN+U gap changes by −59 meV when squeezed and by +53 meV when stretched, so dE/d ln V is 2.79 eV and dE/dP is −22.3 meV per GPa.", "The least direct gap changes by −60 meV when squeezed and by +54 meV when stretched, so its dE/d ln V is 2.87 eV and its dE/dP is −23.0 meV per GPa.", "The integral of the spin density's size, which is 0.41 μB per atom, changes by −0.09% when squeezed and by +0.08% when stretched, so d ln m/d ln V is 0.04."]}, "run_times": {"this_property": ["r²SCAN+U relaxation in a fixed cell, 6 runs (24 atoms, 144 k-points, spin-polarised): from 57 s (2 steps) to 6.0 min (5 steps) on 16 vCPUs, summing to 24 min.", "r²SCAN+U single point with band energies, 3 runs (24 atoms, 144 k-points, bands at 54 k-points, spin-polarised): 1.8 to 2.9 min each on 16 vCPUs (Intel Xeon), summing to 6.6 min.", "Together these used 8.2 vCPU-hours."]}}